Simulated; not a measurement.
{"series": "Responses to fields and strains: Fluorite oxides with 4 Fe on cation sites and 2 anion vacancies, in a cell of 32 formula units, stress-free", "what_changes": "the host", "about": "These values are gathered from the members' own records, and the series may have further members that aren't given here. A pair of members is compared in the methods that have both. The methods disagree on it if two put it in opposite orders, each by more than any stated margin, and it's otherwise too close to tell if one is within that margin. Signs are counted likewise. A percentage is null where the mean size is within the margin. Agreement between methods doesn't show that they're right.", "quantities": [{"quantity": "the polar phase's mean static permittivity", "methods_and_checks": ["DFT, for one domain at 0 K, from structures that the learned potential PET-MAD proposed. Each functional has its own relaxations. Against measurements, the static permittivity of stress-free cells in r²SCAN+rVV10 had errors of −31 to +145% (8 values) in HfO2 and its alloys and −11 to +27% (6 values) in ZrO2 and its alloys."], "members": [{"member": "Hf0.5Zr0.5O2", "r²SCAN+rVV10": 24.9, "r²SCAN": 25.4, "PBEsol": 27.2, "HSE06": 24.4}, {"member": "HfO2", "note": "Its own record lists a doubt. In PBEsol the polar phase's gap is under 0.6 eV, where a functional's error in the gap can weigh heavily on the responses.", "r²SCAN+rVV10": 23.1, "r²SCAN": 23.5, "PBEsol": 25.1, "HSE06": 22.4}, {"member": "ZrO2", "note": "In r²SCAN and HSE06 the polar cell lies 25 to 26% of the way from the pure phase to the tetragonal phase, so its piezoelectric constants can be far from an undistorted one's. In LDA the polar phase's gap is under 0.6 eV, where a functional's error in the gap can weigh heavily on the responses.", "r²SCAN+rVV10": 27.9, "r²SCAN": 28.2, "PBEsol": 30.1, "LDA": 30.2, "HSE06": 26.7}], "agreement": {"margin": 0.3, "all methods": {"on_each_member's_sign": {"agree": 3, "disagree": 0}, "on_each_pair's_order": {"agree": 3, "disagree": 0}}, "r²SCAN against r²SCAN+rVV10": {"on_each_member's_sign": {"agree": 3, "disagree": 0}, "on_each_pair's_order": {"agree": 3, "disagree": 0}, "mean_difference": 0.4, "mean_absolute_difference_as_percent_of_the_mean_size": 1.6, "mean_absolute_difference_in_changes_between_members_as_percent_of_their_mean_size": 4.2}, "PBEsol against r²SCAN+rVV10": {"on_each_member's_sign": {"agree": 3, "disagree": 0}, "on_each_pair's_order": {"agree": 3, "disagree": 0}, "mean_difference": 2.17, "mean_absolute_difference_as_percent_of_the_mean_size": 8.6, "mean_absolute_difference_in_changes_between_members_as_percent_of_their_mean_size": 6.3}, "HSE06 against r²SCAN+rVV10": {"on_each_member's_sign": {"agree": 3, "disagree": 0}, "on_each_pair's_order": {"agree": 3, "disagree": 0}, "mean_difference": -0.8, "mean_absolute_difference_as_percent_of_the_mean_size": 3.2, "mean_absolute_difference_in_changes_between_members_as_percent_of_their_mean_size": 14.6}}}, {"quantity": "the polar phase's e33, in C/m²", "methods_and_checks": ["DFT, for one domain at 0 K, from structures that the learned potential PET-MAD proposed. Each functional has its own relaxations. Signs are for an axis along the polarisation, as counted from the fluorite structure. This quantity wasn't checked against measurements in HfO2 or ZrO2."], "members": [{"member": "Hf0.5Zr0.5O2", "r²SCAN": -1.42, "PBEsol": -1.4, "HSE06": -1.45}, {"member": "HfO2", "note": "Its own record lists a doubt. In PBEsol the polar phase's gap is under 0.6 eV, where a functional's error in the gap can weigh heavily on the responses.", "r²SCAN": -1.24, "PBEsol": -1.22, "HSE06": -1.34}, {"member": "ZrO2", "note": "In r²SCAN and HSE06 the polar cell lies 25 to 26% of the way from the pure phase to the tetragonal phase, so its piezoelectric constants can be far from an undistorted one's. In LDA the polar phase's gap is under 0.6 eV, where a functional's error in the gap can weigh heavily on the responses.", "PBEsol": -1.54, "LDA": -1.86, "HSE06": -1.33}]}, {"quantity": "the polar phase's d33 with its plane clamped, in pm/V", "methods_and_checks": ["DFT, for one domain at 0 K, from structures that the learned potential PET-MAD proposed. Each functional has its own relaxations. Signs are for an axis along the polarisation, as counted from the fluorite structure. This quantity wasn't checked against measurements in HfO2 or ZrO2."], "members": [{"member": "Hf0.5Zr0.5O2", "r²SCAN": -3.93, "PBEsol": -4.1, "HSE06": -3.92}, {"member": "HfO2", "note": "Its own record lists a doubt. In PBEsol the polar phase's gap is under 0.6 eV, where a functional's error in the gap can weigh heavily on the responses.", "r²SCAN": -3.34, "PBEsol": -3.47, "HSE06": -3.6}, {"member": "ZrO2", "note": "In r²SCAN and HSE06 the polar cell lies 25 to 26% of the way from the pure phase to the tetragonal phase, so its piezoelectric constants can be far from an undistorted one's. In LDA the polar phase's gap is under 0.6 eV, where a functional's error in the gap can weigh heavily on the responses.", "r²SCAN": -3.88, "PBEsol": -4.6, "LDA": -5.56, "HSE06": -3.66}]}, {"quantity": "the tetragonal phase's mean static permittivity", "methods_and_checks": ["DFT, for one domain at 0 K, from structures that the learned potential PET-MAD proposed. Each functional has its own relaxations. Against measurements, the static permittivity of stress-free cells in r²SCAN+rVV10 had errors of −31 to +145% (8 values) in HfO2 and its alloys and −11 to +27% (6 values) in ZrO2 and its alloys."], "members": [{"member": "Hf0.5Zr0.5O2", "note": "In every method the tetragonal cell has distorted with the cell's own period, and only 38% of the Hf and Zr that could have eight bonds keep them. That can halve its permittivity. In LDA the tetragonal phase's gap is under 0.6 eV, where a functional's error in the gap can weigh heavily on the responses.", "r²SCAN+rVV10": 26.2, "r²SCAN": 27.5, "PBEsol": 28.4, "LDA": 26.9, "HSE06": 27.0}, {"member": "HfO2", "note": "In every method the tetragonal cell has distorted with the cell's own period, and only 29 to 33% of the Hf and Zr that could have eight bonds keep them. That can halve its permittivity. In LDA the tetragonal phase's gap is under 0.6 eV, where a functional's error in the gap can weigh heavily on the responses.", "r²SCAN+rVV10": 25.5, "r²SCAN": 26.5, "PBEsol": 27.8, "LDA": 26.3, "HSE06": 25.6}, {"member": "ZrO2", "note": "In every method the tetragonal cell has distorted with the cell's own period, and only 38 to 48% of the Hf and Zr that could have eight bonds keep them. That can halve its permittivity. In LDA the tetragonal phase's gap is under 0.6 eV, where a functional's error in the gap can weigh heavily on the responses.", "r²SCAN+rVV10": 28.8, "r²SCAN": 29.9, "PBEsol": 31.3, "LDA": 29.5, "HSE06": 28.6}], "agreement": {"margin": 0.3, "all methods": {"on_each_member's_sign": {"agree": 3, "disagree": 0}, "on_each_pair's_order": {"agree": 3, "disagree": 0}}, "r²SCAN against r²SCAN+rVV10": {"on_each_member's_sign": {"agree": 3, "disagree": 0}, "on_each_pair's_order": {"agree": 3, "disagree": 0}, "mean_difference": 1.13, "mean_absolute_difference_as_percent_of_the_mean_size": 4.2, "mean_absolute_difference_in_changes_between_members_as_percent_of_their_mean_size": 9.1}, "PBEsol against r²SCAN+rVV10": {"on_each_member's_sign": {"agree": 3, "disagree": 0}, "on_each_pair's_order": {"agree": 3, "disagree": 0}, "mean_difference": 2.33, "mean_absolute_difference_as_percent_of_the_mean_size": 8.7, "mean_absolute_difference_in_changes_between_members_as_percent_of_their_mean_size": 9.1}, "LDA against r²SCAN+rVV10": {"on_each_member's_sign": {"agree": 3, "disagree": 0}, "on_each_pair's_order": {"agree": 3, "disagree": 0}, "mean_difference": 0.733, "mean_absolute_difference_as_percent_of_the_mean_size": 2.7, "mean_absolute_difference_in_changes_between_members_as_percent_of_their_mean_size": 3.0}, "HSE06 against r²SCAN+rVV10": {"on_each_member's_sign": {"agree": 3, "disagree": 0}, "on_each_pair's_order": {"agree": 3, "disagree": 0}, "mean_difference": 0.233, "mean_absolute_difference_as_percent_of_the_mean_size": 1.4, "mean_absolute_difference_in_changes_between_members_as_percent_of_their_mean_size": 30.3}}}, {"quantity": "the monoclinic phase's mean static permittivity", "methods_and_checks": ["DFT, for one domain at 0 K, from structures that the learned potential PET-MAD proposed. Each functional has its own relaxations. Against measurements, the static permittivity of stress-free cells in r²SCAN+rVV10 had errors of −31 to +145% (8 values) in HfO2 and its alloys and −11 to +27% (6 values) in ZrO2 and its alloys."], "members": [{"member": "Hf0.5Zr0.5O2", "note": "Its own record lists a doubt. In LDA the monoclinic phase's gap is under 0.6 eV, where a functional's error in the gap can weigh heavily on the responses.", "r²SCAN+rVV10": 18.9, "r²SCAN": 19.3, "PBEsol": 20.4, "LDA": 19.5, "HSE06": 18.3}, {"member": "HfO2", "note": "Its own record lists a doubt. In LDA the monoclinic phase's gap is under 0.6 eV, where a functional's error in the gap can weigh heavily on the responses.", "r²SCAN+rVV10": 17.7, "r²SCAN": 18.1, "PBEsol": 19.2, "LDA": 18.4, "HSE06": 17.2}, {"member": "ZrO2", "note": "Its own record lists a doubt. In LDA the monoclinic phase's gap is under 0.6 eV, where a functional's error in the gap can weigh heavily on the responses.", "r²SCAN+rVV10": 20.9, "r²SCAN": 21.5, "PBEsol": 22.5, "LDA": 21.3, "HSE06": 20.4}], "agreement": {"margin": 0.2, "all methods": {"on_each_member's_sign": {"agree": 3, "disagree": 0}, "on_each_pair's_order": {"agree": 3, "disagree": 0}}, "r²SCAN against r²SCAN+rVV10": {"on_each_member's_sign": {"agree": 3, "disagree": 0}, "on_each_pair's_order": {"agree": 3, "disagree": 0}, "mean_difference": 0.467, "mean_absolute_difference_as_percent_of_the_mean_size": 2.4, "mean_absolute_difference_in_changes_between_members_as_percent_of_their_mean_size": 6.2}, "PBEsol against r²SCAN+rVV10": {"on_each_member's_sign": {"agree": 3, "disagree": 0}, "on_each_pair's_order": {"agree": 3, "disagree": 0}, "mean_difference": 1.53, "mean_absolute_difference_as_percent_of_the_mean_size": 8.0, "mean_absolute_difference_in_changes_between_members_as_percent_of_their_mean_size": 3.1}, "LDA against r²SCAN+rVV10": {"on_each_member's_sign": {"agree": 3, "disagree": 0}, "on_each_pair's_order": {"agree": 3, "disagree": 0}, "mean_difference": 0.567, "mean_absolute_difference_as_percent_of_the_mean_size": 3.0, "mean_absolute_difference_in_changes_between_members_as_percent_of_their_mean_size": 9.4}, "HSE06 against r²SCAN+rVV10": {"on_each_member's_sign": {"agree": 3, "disagree": 0}, "on_each_pair's_order": {"agree": 3, "disagree": 0}, "mean_difference": -0.533, "mean_absolute_difference_as_percent_of_the_mean_size": 2.8, "mean_absolute_difference_in_changes_between_members_as_percent_of_their_mean_size": 3.1}}}]}